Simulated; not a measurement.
{"title": "Dissociative adsorption, on bare TiN(100): SiH₂I₂ dissociates at its bond to I", "sort": "dissociative adsorption", "process": "Steps of this sort occur in chemical vapour and atomic layer deposition. These molecules and this surface are one of many combinations that were calculated for comparison, and need not be a working process.", "equation": "SiH₂I₂ → SiH₂I* + I*", "notation": "A star marks what is bound to the surface.", "surface": "bare TiN(100)", "molecules": ["SiH₂I₂, diiodosilane"], "series": [{"series": "on several surfaces: SiH₂I₂ dissociates at its bond to I", "what_changes": "the surface", "here": "bare TiN(100)"}, {"series": "on bare TiN(100): SiH₂L₂ dissociates at its bond to L", "what_changes": "the ligand L", "here": "I"}], "method": {"slab": "The slab was cut from the bulk crystal, with 4 atomic layers. The lowest 2 are held at the bulk's places. The cell has r²SCAN+rVV10's own lattice constants. For this record DFT relaxed all but the 52 held atoms of the slab's 104 (Ti₅₂N₅₂), in a periodic cell of 10.77 by 10.77 Å at 90° (1.16 nm²) that is 22.5 Å high.", "dft": "Plane-wave PAW DFT in our DFT code, with a cutoff of 510 eV (around which the plane waves fade out), a 3×3 mesh of k-points centred on Γ, Gaussian smearing of 0.2 eV and a dipole correction. Each gas is one molecule in a box, at the same cutoff. Structures were converged on r²SCAN+rVV10's own forces, to 0.03 eV/Å unless a doubt says otherwise, by our optimiser, in which a learned potential only chooses the next point. Each energy is then a single point with a search for lower electronic states, magnetic ones included. The values in rev-vdW-DF2 and RPBE are such single points on r²SCAN+rVV10's structures, and not those methods' own minima or saddles. RPBE has no dispersion term, so can put a state that dispersion binds, as it does a large adsorbed molecule, far too high.", "search": "Paths were searched with the potential PET-MAD (PET-MAD-S 1.6, learned from r²SCAN without spin), with D3(BJ) added. From 8 choices of reacting atoms it relaxed 224 poses with the bonds half made, tried to climb from 32 of them to saddles, and drove the bonds from 20 other starts, and found 35 paths, repeats included. The choices were of these sorts: with the molecule's Si brought to an N atom bonded to five Ti, and its I to a Ti atom bonded to five N; over one Ti atom; with the molecule's Si brought to a Ti atom bonded to five N, and its I to a Ti atom bonded to five N; with only the ligand brought to a Ti atom bonded to five N. A second learned potential made 183 further searches for saddles and relaxed 200 poses of the adsorbed gas. 6 of the lowest paths were then tried in DFT. The record gives one that runs downhill from the gas if there is one, and otherwise the lowest, preferring those without side reactions. Each saddle has a negative curvature in DFT, and was followed down on both sides. A lower path, or another reaction altogether, may exist. Any barrier between the gas and the path's start wasn't searched for in DFT.", "zero_point_terms": "They are harmonic, from the vibrations of 11 atoms at and around the reacting bonds, with all the others held. Each is for r²SCAN+rVV10's own states, and needn't suit a method whose value is between others.", "warnings": "The optimiser's points go through the program's interface for dynamics, which can warn of a trajectory's energy whenever the search jumps to an unrelated structure. A real change of electronic state at a given structure shows against its single point, and is then listed as a doubt."}, "known_errors": ["This sort of step missed our check against measurements. Against 10 barriers from the gas to the dissociation of H₂, CH₄ and NH₃ on elemental metals, derived from experiments, r²SCAN+rVV10 was off by 0.34 eV on average (55% of their mean size), and too low in 9. Of 24 differences over 0.3 eV between those cases, r²SCAN+rVV10 had the right sign in 24, and was off by 0.26 eV (35%) on average. Most of the references are for a rigid face, where ours relaxes. That of H₂ on Ru is on the way in from the gas, where ours is a later saddle. No precursor was checked.", "In 97 random steps of this kind, searched with one potential, a second search with twice the tries found a path more than 0.1 eV lower, or one with no barrier, in 16, where barriers averaged 0.9 eV. Three slower ones hadn't ended, and neither search can find a mechanism that wasn't among its routes.", "On our structures, mostly of non-metals, VASP's single points repeated 133 of r²SCAN+rVV10's barriers to 0.008 eV on average (1% of their mean size), and 159 reaction energies to 0.012 eV (1%). A finer k-mesh moved such values by under 0.01 eV on average (under 1%), and by 0.17 eV at most.", "Reactions weren't tested so.", "Energies are electronic ones, extrapolated to no smearing, with no zero-point, thermal or entropy terms and no spin–orbit coupling. They hold for this slab and coverage, and the slab's size wasn't varied for this case."], "doubts": ["Some of these results are doubtful; see the notes after them."], "reacting_bonds": {"site_and_mechanism": "with only the ligand brought to a Ti atom bonded to five N", "bonds_to_break": ["Si105–I109"], "pairs_that_the_search_drew_together": ["I109–Ti90"]}, "outcome": "One saddle was found on the path.", "values": [{"quantity": "barrier", "definition": "The energy of the saddle less that of the path's start.", "eV": {"r²SCAN+rVV10": 0.1, "rev-vdW-DF2": 0.09, "RPBE": 0.19}, "agreement": "The slab's 2 methods with dispersion span 0.01 eV.", "zero_point_term_to_add_eV": {"r²SCAN+rVV10": -0.01}}, {"quantity": "saddle's energy from the gas", "definition": "The energy of the saddle less that of the reactants apart. It's negative where the saddle lies below the gas's level.", "eV": {"r²SCAN+rVV10": -2.47, "rev-vdW-DF2": -2.1, "RPBE": -0.91}, "agreement": "The slab's 2 methods with dispersion agree on the sign, and span 0.37 eV, or 15% of r²SCAN+rVV10's value. RPBE, without dispersion, has the same sign as r²SCAN+rVV10.", "zero_point_term_to_add_eV": {"r²SCAN+rVV10": -0.03}}, {"quantity": "reverse barrier", "definition": "The energy of the saddle less that of the path's end.", "eV": {"r²SCAN+rVV10": 0.07, "rev-vdW-DF2": 0.05, "RPBE": 0.05}, "agreement": "The slab's 2 methods with dispersion span 0.02 eV.", "zero_point_term_to_add_eV": {"r²SCAN+rVV10": -0.01}}, {"quantity": "adsorption energy", "definition": "The energy of the path's start less that of the reactants apart. It's negative where the gas binds. Only places near the reacting sites were searched. In that state Si105–I109 is already 21% longer than in the gas, so the molecule is partly split, and a whole one may bind far less.", "eV": {"r²SCAN+rVV10": -2.57, "rev-vdW-DF2": -2.18, "RPBE": -1.09}, "agreement": "The slab's 2 methods with dispersion agree on the sign, and span 0.39 eV, or 15% of r²SCAN+rVV10's value. RPBE, without dispersion, has the same sign as r²SCAN+rVV10.", "zero_point_term_to_add_eV": {"r²SCAN+rVV10": -0.02}}, {"quantity": "reaction energy", "definition": "The energy of the path's end less that of the reactants apart. It's negative where the step releases energy. The product is the minimum in which this path ends, and may not be the lowest.", "eV": {"r²SCAN+rVV10": -2.54, "rev-vdW-DF2": -2.14, "RPBE": -0.95}, "agreement": "The slab's 2 methods with dispersion agree on the sign, and span 0.40 eV, or 16% of r²SCAN+rVV10's value. RPBE, without dispersion, has the same sign as r²SCAN+rVV10.", "zero_point_term_to_add_eV": {"r²SCAN+rVV10": -0.02}}], "rate_constants": {"about": "log₁₀ of rates in s⁻¹ over one saddle at one site, by harmonic transition-state theory. Each takes its method's energies, and r²SCAN+rVV10's quantum vibrations of the atoms that the zero-point terms cover, with those under 50 cm⁻¹ raised to that. The spread is that of the methods with dispersion. It isn't the whole error, since tunnelling, other paths, anharmonic motion and the other atoms' entropy are left out. None is given where a barrier is too low for the theory, or from a molecule that the method binds by under 3kT. They haven't been checked against measurements, and aren't rates of growth or etching.", "tables": [{"of": "From the path's start over the saddle. The molecule can desorb instead, so this doesn't rank gases by how readily they react.", "rates": [{"celsius": 100, "log10_per_second": {"r²SCAN+rVV10": 11.0, "rev-vdW-DF2": 11.2, "RPBE": 9.8}, "spread_in_decades": 0.2}, {"celsius": 200, "log10_per_second": {"r²SCAN+rVV10": 11.3, "rev-vdW-DF2": 11.4, "RPBE": 10.3}, "spread_in_decades": 0.1}, {"celsius": 300, "log10_per_second": {"r²SCAN+rVV10": 11.4, "rev-vdW-DF2": 11.5, "RPBE": 10.6}, "spread_in_decades": 0.1}, {"celsius": 400, "log10_per_second": {"r²SCAN+rVV10": 11.5, "rev-vdW-DF2": 11.6, "RPBE": 10.9}, "spread_in_decades": 0.1}]}, {"of": "Backwards from the path's end over the saddle.", "rates": [{"celsius": 100, "log10_per_second": {"r²SCAN+rVV10": 11.6, "rev-vdW-DF2": 11.9, "RPBE": 11.9}, "spread_in_decades": 0.3}, {"celsius": 200, "log10_per_second": {"r²SCAN+rVV10": 11.8, "rev-vdW-DF2": 12.0, "RPBE": 12.0}, "spread_in_decades": 0.2}, {"celsius": 300, "log10_per_second": {"r²SCAN+rVV10": 12.0, "rev-vdW-DF2": 12.1, "RPBE": 12.1}, "spread_in_decades": 0.1}, {"celsius": 400, "log10_per_second": {"r²SCAN+rVV10": 12.0, "rev-vdW-DF2": 12.2, "RPBE": 12.2}, "spread_in_decades": 0.2}]}]}, "notes": ["A separate search over sites and conformers found no product of this equation alone that lies more than 0.05 eV below this path's.", "rev-vdW-DF2's values are less sure, since the program warned of the path's start, the saddle and the path's end (density in vacuum).", "RPBE's values are less sure, since the program warned of the path's start, the saddle and the path's end (density in vacuum)."], "states": {"about": "All of these are r²SCAN+rVV10's, unless a key names another method. An atom's number is its place in the cell, and a bonded neighbour is any atom within about 1.3 times the sum of the covalent radii, which at a saddle can be a mere contact. Energies count from the surface before the step, with any arriving gas far away. An imaginary wavenumber is from DFT's curvature along a direction that the optimiser's model gave, so its size is a lower limit. Stiff vibrations are the harmonic ones above 1300 cm⁻¹, of the atoms around the reacting bonds alone. Where a molecule has no bound empty level, its LUMO is a state of its box. A d band's centre is taken from 10 eV below the Fermi level to 5 eV above. The dipole is the whole cell's, and is positive where its positive end is on top.", "in_order": [{"state": "the surface before the step", "is": "a minimum", "bonded_neighbours_Å": {"Ti90": "N77 2.00, N99 2.12, N100 2.12, N98 2.12, N103 2.12"}, "bader_charges_e": {"Ti90": 1.84}, "work_function_eV": 2.79, "d_band_centres_from_the_fermi_level_eV": {"Ti90": 0.6}, "dipole_e_Å": -0.14}, {"state": "the arriving gas", "is": "a molecule of SiH₂I₂", "lengths_Å": {"Si105–I109": 2.44}, "stiff_vibrations_per_cm": [2246, 2263], "bonded_neighbours_Å": {"Si105": "H106 1.48, H107 1.48, I109 2.44, I108 2.44", "I109": "Si105 2.44"}, "bader_charges_e": {"Si105": 2.51, "I109": -0.59}, "homo_lumo_gap_eV": {"r²SCAN+rVV10": 4.9}}, {"state": "the path's start", "is": "a minimum", "energy_eV": -2.57, "lengths_Å": {"Si105–I109": 2.94, "I109–Ti90": 4.22}, "stiff_vibrations_per_cm": [2153, 2175], "bonded_neighbours_Å": {"Ti90": "N77 2.00, N100 2.10, N103 2.11, N98 2.12, N99 2.12", "Si105": "H106 1.49, H107 1.49, Ti88 2.66, I108 2.89, I109 2.94", "I109": "Ti91 2.84, Si105 2.94"}, "bader_charges_e": {"Ti90": 1.86, "Si105": 1.38, "I109": -0.58, "sum over the atoms from the gas": -1.15}, "work_function_eV": 4.54, "dipole_e_Å": -1.29, "other_bonds_since_the_reactants": "Ti84–I108, Ti88–Si105 and Ti91–I109 formed"}, {"state": "the saddle", "is": "a saddle", "energy_eV": -2.47, "lengths_Å": {"Si105–I109": 3.15, "I109–Ti90": 3.31}, "imaginary_wavenumber_per_cm": 18, "stiff_vibrations_per_cm": [2001, 2182], "bonded_neighbours_Å": {"Ti90": "N77 2.05, N100 2.11, N103 2.12, N99 2.13, N98 2.13, I109 3.31", "Si105": "H107 1.49, H106 1.52, Ti88 2.66, I108 2.75", "I109": "Ti91 2.97, Ti90 3.31"}, "bader_charges_e": {"Ti90": 1.87, "Si105": 1.38, "I109": -0.6, "sum over the atoms from the gas": -1.18}, "work_function_eV": 4.42, "dipole_e_Å": -1.22, "other_bonds_since_the_reactants": "Ti84–I108, Ti88–Si105 and Ti91–I109 formed"}, {"state": "the path's end", "is": "a minimum", "energy_eV": -2.54, "lengths_Å": {"Si105–I109": 3.86, "I109–Ti90": 2.78}, "stiff_vibrations_per_cm": [1853, 2163], "bonded_neighbours_Å": {"Ti90": "N100 2.11, N99 2.12, N98 2.12, N103 2.14, N77 2.14, I109 2.78", "Si105": "H107 1.49, H106 1.55, I108 2.62, Ti88 2.64", "I109": "Ti90 2.78"}, "bader_charges_e": {"Ti90": 1.9, "Si105": 1.4, "I109": -0.63, "sum over the atoms from the gas": -1.18}, "work_function_eV": 4.41, "dipole_e_Å": -1.21, "other_bonds_since_the_reactants": "Ti84–I108 and Ti88–Si105 formed"}]}, "structures": {"about": "Positions in Å of the reacting groups and the atoms that hold them, with the vacuum along +z. The slab is periodic in its plane, so two bonded atoms may be printed a cell apart. The minima and saddles are r²SCAN+rVV10's.", "the path's start": "N77 5.80 3.32 10.25; Ti84 2.48 9.12 12.37; Ti88 4.97 7.45 12.38; Ti90 5.80 3.31 12.25; Ti91 7.46 5.80 12.37; N98 6.22 1.24 12.39; N99 3.73 2.90 12.38; N100 5.37 5.37 12.34; N103 7.87 3.71 12.35; Si105 4.98 7.49 15.04; H106 4.34 6.52 15.97; H107 5.67 8.49 15.91; I108 2.57 9.09 15.22; I109 7.41 5.85 15.21", "the saddle": "N77 5.80 3.32 10.26; Ti84 2.48 9.12 12.35; Ti88 4.99 7.46 12.36; Ti90 5.81 3.33 12.31; Ti91 7.45 5.78 12.35; N98 6.22 1.24 12.39; N99 3.73 2.91 12.40; N100 5.36 5.39 12.27; N103 7.90 3.70 12.28; Si105 4.46 6.95 14.92; H106 3.54 5.75 14.99; H107 4.91 7.16 16.32; I108 2.45 8.80 15.23; I109 6.80 4.84 15.09", "the path's end": "N77 5.80 3.31 10.26; Ti84 2.48 9.12 12.33; Ti88 5.00 7.46 12.36; Ti90 5.80 3.31 12.40; Ti91 7.46 5.79 12.25; N98 6.22 1.23 12.34; N99 3.72 2.90 12.36; N100 5.40 5.38 12.31; N103 7.89 3.73 12.32; Si105 4.22 6.75 14.78; H106 3.31 5.53 14.52; H107 4.63 6.49 16.19; I108 2.39 8.55 15.28; I109 6.04 3.37 15.18"}, "notes_on_the_results": {"doubts": ["One of the potential's lowest adsorbed complexes reacted as DFT relaxed it, by this step or another, so there may be a way with no barrier, or a deeper well before the saddle.", "The program warned of the electronic state or energy of the path's start (density in vacuum).", "The program warned of the electronic state or energy of the saddle (density in vacuum).", "The program warned of the electronic state or energy of the path's end (density in vacuum)."]}, "run_times": ["search for the step's paths with the learned potential PET-MAD and D3(BJ) (109 atoms): 2,387 s on 16 vCPUs (AMD EPYC).", "first guesses at the step's saddles with the learned potential PET-MAD and D3(BJ) (109 atoms): 263 s on 16 vCPUs (Intel Xeon).", "searches for saddles and their ends with a learned potential, and not DFT, 3 runs (109 atoms): 43 to 312 s each on one shared H100.", "turning groups about their bonds, with no energies: 2 s on 4 vCPUs (AMD EPYC).", "relaxations with a learned potential, and not DFT, 2 runs (109 atoms): 21 to 45 s each on one shared H100.", "checks of the proposed structures with the learned potential PET-MAD and D3(BJ), 2 runs (109 atoms): 24 to 88 s each on 8 vCPUs (Intel Xeon).", "r²SCAN+rVV10 relaxation in our DFT code, with the learned potential PET-MAD choosing the steps, 7 runs (104 to 109 atoms): 164 to 1,306 s each on 16 vCPUs (AMD EPYC, Intel Xeon).", "r²SCAN+rVV10 single point in our DFT code, with a search for lower electronic states, 10 runs (104 to 109 atoms): 574 to 1,511 s each on 16 vCPUs (AMD EPYC, AMD EPYC 9755, Intel Xeon).", "r²SCAN+rVV10 relaxation of a molecule in our DFT code, with the learned potential PET-MAD choosing the steps (5 atoms): 16 s on 8 vCPUs (AMD EPYC).", "r²SCAN+rVV10 single point of a molecule in our DFT code, with a search for lower electronic states (5 atoms): 17 s on 8 vCPUs (AMD EPYC).", "r²SCAN+rVV10 search for saddles and their ends in our DFT code, with the learned potential PET-MAD choosing the steps (109 atoms): 3,365 s on 16 vCPUs (Intel Xeon).", "search for the lowest product with the learned potential PET-MAD and D3(BJ) (109 atoms): 429 s on 16 vCPUs (AMD EPYC).", "rev-vdW-DF2 single point of a molecule in our DFT code, with a search for lower electronic states (5 atoms): 22 s on 8 vCPUs (AMD EPYC).", "RPBE single point of a molecule in our DFT code, with a search for lower electronic states (5 atoms): 13 s on 8 vCPUs (AMD EPYC).", "rev-vdW-DF2 single point in our DFT code, with a search for lower electronic states (104 atoms): 488 s on 16 vCPUs (AMD EPYC).", "RPBE single point in our DFT code, with a search for lower electronic states (104 atoms): 362 s on 16 vCPUs (AMD EPYC).", "rev-vdW-DF2 single points on 3 structures in our DFT code, with a search for lower electronic states (109 atoms): 2,002 s on 16 vCPUs (Intel Xeon).", "RPBE single points on 3 structures in our DFT code, with a search for lower electronic states (109 atoms): 1,065 s on 16 vCPUs (AMD EPYC).", "r²SCAN+rVV10 force constants by finite differences in our DFT code, 4 runs (104 to 109 atoms): 1,974 to 6,892 s each on 16 vCPUs (AMD EPYC, Intel Xeon).", "r²SCAN+rVV10 force constants by finite differences in our DFT code (5 atoms): 90 s on 8 vCPUs (AMD EPYC)."]}